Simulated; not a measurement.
{"material": "amorphous N₂₇Si₂₇C₂₆H₂₀ at 2.617 g/cm³", "family": "covalent amorphous films", "design": {"base": "Si", "second": "H", "second_percent": 20, "third": "N", "third_percent": 27, "fourth": "C", "fourth_percent": 26, "packing": 94}, "nominal_atomic_percent": {"C": 26.0, "H": 20.0, "N": 27.0, "Si": 27.0}, "method": "One cell of this glass, which learned potentials quenched from the melt and DFT then relaxed. One cell's values scatter about the glass's. Springs hindered gas molecules from forming while it was hot, and where there is Si they also hinder any O from bonding to C or H. The density is an input. So fast a quench leaves far more dangling bonds than a real film has, and the composition may really crystallise or unmix. VASP then calculated the cells in r²SCAN+rVV10 at one k-point, without spin. A cell counts as relaxed if no force is over 0.15 eV/Å. A learned potential proposes how the ions follow a strain or a field, and directions in which it slides are pinned. That can leave one cell's modulus a fifth too high. The moduli are Voigt's averages, an upper bound. Neighbours are counted within 0.4 Å of the sum of their covalent radii but not across four-membered rings, and their means are over the atoms other than hydrogen. The mean bond length averages each kind of bond's median, and leaves out bonds to hydrogen. The formation energy is from the elements' crystals and molecules, whose runs had their own cutoff and k-meshes, with no correction. The electrons' responses are plain r²SCAN's. The spectrum is of independent electrons on a finer mesh, with the empty bands raised by HSE06's shift. The index is at 633 nm, from ε∞ in a finite field, with that spectrum's dispersion. A defect's absorption can pull a cell's index below √ε∞.", "check_against_measurements": {"summary": "Against measurements on deposited films, at their measured densities, this method's mean error, and its root-mean-square error in a change, were: Young's modulus 15% high and 31% (9 cases, and 4 with no value); index 31% high and 76% (10 cases, and 7 with no value); dielectric constant κ 4% low and 23% (13 cases, and 1 with no value). Over amorphous materials of all sorts, they were 1% high and 2% for 50 bond lengths, and 1% high and 13% for 53 coordination numbers. The index did no better than predicting no change. No formation energy or thermal conductivity was compared.", "properties": {"Young's modulus": {"bar": "missed, with an error in a change of 31%, against a bar of 22% and 143% for predicting no change", "least_change_taken_as_resolved": "37%"}, "dielectric constant κ": {"bar": "missed, with an error in a change of 23%, against a bar of 15% and 40% for predicting no change", "least_change_taken_as_resolved": "27%"}, "mean bond length": {"bar": "missed, with an error in a change of 2.7% among films, against a bar of 2% and 22% for predicting no change", "least_change_taken_as_resolved": "4%"}, "mean coordination number": {"bar": "missed, with an error in a change of 13% (15% among films), against a bar of 10% and 69% for predicting no change", "least_change_taken_as_resolved": "17%"}}, "failed": {"refractive index": "an error in a change of 76%, against a bar of 3.5% and 18% for predicting no change"}}, "atoms_in_the_cell": {"C": 30, "H": 23, "N": 31, "Si": 31}, "density_g_per_cm3": 2.617, "youngs_modulus_gpa": 207.572, "mean_coordination": 3.489, "mean_bond_length_angstrom": 1.714, "formation_energy_ev_per_atom": -0.412, "pressure_gpa": 2.63, "bulk_modulus_gpa": 146.426, "shear_modulus_gpa": 82.126, "hse06_gap_between_levels_at_gamma_ev": 0.265, "failures": ["It gave no response to a field. Its gap in r²SCAN is under 0.25 eV, which is too narrow for a finite field."], "structure_from_the_learned_potential": {"cubic_cell_side_angstrom": 10.232, "positions_angstrom": {"C": [[6.581, 5.375, 9.386], [1.08, 9.203, 6.149], [10.231, 3.788, 5.477], [5.258, 7.923, 0.794], [9.234, 8.269, 3.527], [2.971, 1.541, 4.667], [6.526, 4.109, 10.121], [8.248, 9.113, 4.226], [6.985, 9.234, 3.439], [10.115, 8.961, 9.034], [6.64, 5.247, 7.921], [9.021, 4.748, 5.829], [4.148, 7.166, 8.361], [0.16, 5.026, 2.904], [0.007, 6.463, 2.647], [7.035, 8.988, 9.66], [5.466, 7.453, 2.204], [0.933, 9.873, 3.773], [0.267, 9.607, 0.079], [9.984, 0.194, 1.026], [6.151, 8.117, 3.202], [6.503, 7.872, 10.207], [7.769, 4.633, 4.914], [1.01, 7.453, 2.828], [1.742, 1.285, 5.491], [8.99, 7.039, 2.979], [1.133, 0.024, 5.079], [0.411, 8.564, 3.415], [7.201, 6.529, 10.097], [3.246, 7.356, 7.358]], "H": [[2.067, 7.317, 2.667], [5.827, 3.384, 9.695], [9.407, 4.731, 3.276], [4.511, 4.586, 9.314], [7.415, 6.237, 0.899], [4.96, 8.975, 0.854], [8.68, 10.107, 4.406], [8.041, 6.533, 2.966], [9.892, 3.154, 4.645], [10.14, 6.665, 0.287], [5.804, 4.652, 7.534], [7.887, 2.465, 3.253], [9.298, 6.905, 7.207], [6.323, 4.206, 0.955], [0.227, 8.534, 6.002], [7.093, 5.462, 5.136], [5.594, 4.628, 2.602], [6.637, 6.2, 7.401], [7.972, 4.757, 3.854], [9.377, 5.775, 5.793], [5.189, 7.461, 8.217], [8.187, 6.724, 9.644], [4.903, 9.003, 8.495]], "N": [[5.185, 3.378, 5.306], [1.027, 2.361, 2.695], [6.139, 8.181, 6.024], [1.472, 3.186, 7.958], [1.261, 4.04, 0.377], [2.704, 4.275, 4.098], [3.992, 2.07, 7.482], [7.026, 0.973, 1.369], [2.515, 0.267, 1.391], [3.704, 8.665, 4.684], [2.288, 7.82, 10.224], [9.031, 2.896, 1.122], [10.013, 1.189, 7.404], [9.157, 4.014, 8.783], [5.307, 0.594, 5.45], [4.635, 6.062, 4.421], [3.629, 5.646, 1.257], [4.732, 0.998, 10.123], [4.976, 9.879, 7.993], [1.02, 5.86, 8.412], [8.58, 7.615, 7.181], [7.587, 2.629, 6.784], [3.3, 4.699, 6.741], [1.597, 6.418, 5.502], [7.653, 9.958, 7.086], [7.253, 1.965, 3.878], [3.522, 2.859, 1.817], [2.322, 0.118, 8.79], [4.804, 0.568, 2.772], [3.66, 4.035, 9.398], [7.842, 1.504, 9.344]], "Si": [[0.646, 4.254, 8.997], [4.739, 5.837, 2.624], [8.163, 3.278, 9.929], [0.89, 10.068, 7.784], [5.162, 7.664, 4.699], [4.038, 0.08, 4.245], [2.14, 5.958, 7.089], [5.883, 9.768, 6.621], [3.94, 1.22, 1.428], [3.142, 3.475, 7.901], [0.811, 7.229, 9.506], [0.746, 2.413, 6.57], [8.326, 1.298, 7.562], [6.412, 0.498, 10.065], [4.363, 1.975, 5.82], [2.605, 2.771, 3.321], [2.999, 4.125, 0.719], [8.167, 4.215, 7.361], [6.503, 0.681, 2.969], [6.881, 3.03, 5.182], [0.303, 3.583, 1.728], [3.88, 0.776, 8.586], [3.788, 6.955, 0.032], [4.026, 4.664, 5.176], [2.065, 9.519, 0.086], [2.5, 7.99, 5.767], [7.839, 8.482, 5.93], [1.043, 0.677, 2.283], [8.599, 1.235, 0.85], [1.187, 4.99, 4.521], [8.387, 8.799, 8.431]]}}, "structure_relaxed_by_dft": {"cubic_cell_side_angstrom": 10.232, "positions_angstrom": {"C": [[6.438, 5.395, 9.404], [1.077, 9.172, 6.126], [10.221, 3.793, 5.479], [5.234, 7.956, 0.778], [9.191, 8.317, 3.432], [2.991, 1.523, 4.674], [6.503, 4.086, 10.133], [8.253, 9.059, 4.29], [7.04, 9.226, 3.411], [10.137, 8.986, 9.022], [6.593, 5.208, 7.917], [9.024, 4.762, 5.82], [4.116, 7.163, 8.375], [0.156, 5.038, 2.915], [10.209, 6.48, 2.673], [7.038, 9.013, 9.678], [5.458, 7.5, 2.198], [0.893, 9.921, 3.768], [0.275, 9.64, 0.066], [9.998, 0.215, 1.029], [6.186, 8.09, 3.215], [6.488, 7.895, 10.202], [7.77, 4.647, 4.91], [0.999, 7.499, 2.853], [1.77, 1.241, 5.546], [8.961, 7.051, 2.924], [1.125, 0.008, 5.078], [0.381, 8.621, 3.349], [7.149, 6.532, 10.08], [3.256, 7.355, 7.34]], "H": [[2.06, 7.354, 2.702], [5.798, 3.352, 9.727], [9.42, 4.715, 3.307], [4.516, 4.664, 9.317], [7.365, 6.24, 0.887], [4.916, 9.005, 0.819], [8.699, 10.043, 4.519], [8.02, 6.528, 2.961], [9.899, 3.159, 4.637], [10.098, 6.675, 0.284], [5.767, 4.596, 7.527], [7.903, 2.478, 3.233], [9.301, 6.885, 7.268], [6.285, 4.157, 0.972], [0.239, 8.471, 5.987], [7.069, 5.457, 5.149], [5.643, 4.671, 2.554], [6.561, 6.154, 7.374], [7.956, 4.776, 3.842], [9.378, 5.795, 5.799], [5.171, 7.432, 8.244], [8.149, 6.693, 9.619], [4.895, 8.979, 8.504]], "N": [[5.2, 3.363, 5.285], [1.042, 2.389, 2.693], [6.122, 8.153, 6.056], [1.493, 3.187, 7.953], [1.278, 4.043, 0.372], [2.713, 4.266, 4.103], [4.036, 2.084, 7.489], [7.036, 1.021, 1.347], [2.532, 0.276, 1.408], [3.725, 8.658, 4.651], [2.277, 7.828, 0.013], [9.05, 2.923, 1.108], [10.016, 1.181, 7.4], [9.165, 4.03, 8.784], [5.344, 0.576, 5.462], [4.644, 6.04, 4.407], [3.611, 5.657, 1.278], [4.739, 1.013, 10.116], [4.937, 9.845, 7.981], [1.032, 5.867, 8.424], [8.549, 7.558, 7.249], [7.604, 2.622, 6.769], [3.316, 4.707, 6.735], [1.608, 6.396, 5.497], [7.653, 9.93, 7.111], [7.286, 1.96, 3.861], [3.542, 2.866, 1.811], [2.33, 0.143, 8.803], [4.845, 0.568, 2.769], [3.674, 4.075, 9.391], [7.854, 1.509, 9.325]], "Si": [[0.656, 4.251, 8.991], [4.751, 5.858, 2.611], [8.148, 3.321, 9.935], [0.925, 10.09, 7.755], [5.186, 7.637, 4.694], [4.079, 0.075, 4.243], [2.136, 5.953, 7.092], [5.891, 9.744, 6.641], [3.965, 1.23, 1.436], [3.169, 3.485, 7.904], [0.795, 7.245, 9.515], [0.765, 2.391, 6.561], [8.333, 1.29, 7.556], [6.421, 0.525, 10.059], [4.387, 1.957, 5.821], [2.63, 2.76, 3.33], [3.018, 4.127, 0.714], [8.152, 4.238, 7.369], [6.553, 0.671, 2.941], [6.901, 3.018, 5.172], [0.316, 3.601, 1.722], [3.893, 0.783, 8.584], [3.779, 6.94, 0.031], [4.042, 4.648, 5.171], [2.076, 9.535, 0.093], [2.521, 7.986, 5.732], [7.831, 8.409, 5.971], [1.052, 0.709, 2.284], [8.615, 1.264, 0.828], [1.194, 4.97, 4.525], [8.391, 8.778, 8.466]]}}, "run_times": ["melt and quenches on learned NEPs in LAMMPS, and an anneal on PET-MAD-S 1.6, 6 runs (114 to 115 atoms): 3,246 to 4,299 s each on 4 vCPUs (Intel Xeon).", "r²SCAN+rVV10 relaxation in VASP, 6 runs (114 to 115 atoms): 468 to 993 s each on 16 vCPUs (AMD EPYC, Intel Xeon).", "r²SCAN response to a field in VASP, with no result, 2 runs: 67 to 96 s each on 16 vCPUs (AMD EPYC).", "r²SCAN+rVV10 elastic constants in VASP, 6 runs (114 to 115 atoms): 611 to 1,138 s each on 16 vCPUs (AMD EPYC, Intel Xeon).", "HSE06 levels in VASP, 4 runs (115 atoms): 116 to 723 s each on 16 vCPUs (AMD EPYC, Intel Xeon).", "r²SCAN optical spectrum in VASP, 4 runs (115 atoms): 363 to 844 s each on 16 vCPUs (AMD EPYC, Intel Xeon).", "r²SCAN response to a field in VASP, 2 runs (115 atoms): 499 to 716 s each on 16 vCPUs (Intel Xeon).", "r²SCAN response to a field in VASP (again, by damped steps, as the Born charges had missed their sum rule) (115 atoms): 3,501 s on 16 vCPUs (AMD EPYC).", "r²SCAN+rVV10 force constants in VASP, 2 runs (115 atoms): 657 to 735 s each on 16 vCPUs (AMD EPYC)."]}